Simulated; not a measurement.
{"formula": "Y6BiAs3Se2", "space_group": "C2/m", "property": "Bader charges", "method": {"name": "r²SCAN+rVV10, with Bader's analysis of the density", "program": "our DFT code", "known_error": "In our tests on over 100 crystals, our DFT code's and VASP's mean charges of an element differed by 0.01 e in the median, and by about 0.3 e at most, in perchlorates, where our DFT code's match a calculation with all the electrons."}, "notes": ["Sites are numbered by element in the order of the structure's list, and are given only where an element's atoms differ by 0.05 e or more.", "A Bader charge is not an oxidation state: in a salt it's usually smaller, and in an alloy it also counts how the atoms share the space.", "Our own script averages the atoms' charges, and gives any maximum of the density on a bond between two like atoms of a non-metal or metalloid to those atoms.", "Electrons between the atoms, as in an electride, count as an atom's unless the density has a maximum there.", "The values leave out spin–orbit coupling."], "structure": {"cell": {"a": 18.117, "b": 4.139, "c": 8.335, "beta": 103.76}, "sites": [["Y", "4i", 0.1644, 0, 0.5902], ["Y", "4i", 0.1729, 0, 0.078], ["Y", "4i", 0.4982, 0, 0.2655], ["Bi", "2a", 0, 0, 0], ["As", "2c", 0, 0, 0.5], ["As", "4i", 0.3337, 0, 0.1689], ["Se", "4i", 0.3313, 0, 0.6637]], "relaxed_in": "r²SCAN+rVV10", "starting_structure": "a calculated one from the Alexandria database"}, "values": {"mean_charges_e": {"Y": 1.77, "Bi": -1.69, "As": -1.95, "Se": -1.53}, "charges_of_unlike_sites_e": {"Y1": 1.8, "Y2": 1.77, "Y3": 1.73}, "mean_basin_volumes_Å3": {"Y": 16.0, "Bi": 40.2, "As": 33.6, "Se": 33.3}}, "ground_state": {"method": "r²SCAN+rVV10", "program": "our DFT code", "energy_above_hull_meV_per_atom": 27, "magnetic_order": "none"}, "run_times": {"this_property": ["Our DFT code, r²SCAN+rVV10 single point with Bader charges (12 atoms, 288 k-points): 20 s on 16 vCPUs (AMD EPYC)."]}}